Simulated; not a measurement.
{"fragment": "Al(CH3CH(CH2)CH3)(acac)", "formula": "AlC9H16O2", "abbreviations": {"CH3CH(CH2)CH3": "isobutyl, C4H9", "acac": "acetylacetonate, C5H7O2"}, "face": "θ-CuAl₂(101)", "about": "Part of a network of reactions for the thermal atomic layer deposition of CuAl2 on itself. The slab was cut from the crystal at rev-vdW-DF2's lattice (a = 6.044, c = 4.870 Å), and is 6.3 Å thick, with its lowest 42% of atoms held and Al and Cu outermost. In rev-vdW-DF2 its surface energy is 20% above that of the lowest face that was tried, (001), at chemical potentials midway between those of the film's equilibria with its two neighbouring solids. In rev-vdW-DF2's tests of this slab with Cl, CO and an adatom, a finer k-mesh than the energies' moved an energy of adsorption by up to 0.03 eV (2.5%), a wider cell (where the site was the same) by 0.01 eV (1.1%), and more held layers by 0.11 eV (10.4%), where the percentages are of those energies' mean size. By rev-vdW-DF2's static energies this ending would take up more Al even at the film's Al-poor limit, so a lone fragment here binds to a face that would probably be partly covered. The film is taken to be this form of the crystal, though it may grow in another, or be amorphous.", "method": "Plane-wave PAW DFT. rev-vdW-DF2 made the structures and vibrations, from starts that learned potentials proposed, and r²SCAN+rVV10, optB88-vdW and RPBE are single points on those structures. optB88-vdW is close kin to rev-vdW-DF2, so their agreement shows little, and RPBE has no dispersion, so it binds large fragments too weakly. A star marks what is adsorbed. Each fragment is alone in its cell on a clean face, where a film that grows is crowded and rough. Energies are electronic, with no zero-point energy unless they say so. The slab is Al64Cu32, with its lowest 40 atoms held, in a cell of 1.88 nm² by 25 Å, with a dipole correction. Its k-mesh is 2×2 shifted for structures and 2×2 shifted for energies, which are extrapolated from a Gaussian smearing of 0.2 eV. Each energy had a search for lower electronic states. rev-vdW-DF2's also tested for a magnet, and the other methods have spin only where it found one. Free molecules and solids were relaxed in rev-vdW-DF2 too, in cells and meshes of their own, and each method has one cutoff for them and the slab. Atoms count as bonded within 1.22 times the sum of their covalent radii plus 0.1 Å, and hollows of different stacking aren't told apart. Wavenumbers are with the slab held still, so by the reduced mass the stretch of a bond to one of its atoms is too low, by up to about half where that atom is much the lighter.", "search": "The learned potential PET-MAD relaxed 112 starts, which were made by docking it at random sites. It then tried 96 changes to the lowest. Another learned potential relaxed 144 more starts. DFT relaxed 4 of the proposed structures.", "known_errors": ["Against 9 binding energies of H, O and small molecules on Ru, Rh and Ir, derived from measurements, the mean absolute error was 0.33 eV (29% of the mean size) in rev-vdW-DF2, 0.49 (43%) in r²SCAN+rVV10, 0.33 (29%) in optB88-vdW and 0.29 (25%) in RPBE. In rev-vdW-DF2, all of them were too strong. RPBE's error is mostly that of NH₃ and two alkanes, which it binds too weakly or not at all. In rev-vdW-DF2, 7 differences between them of over 0.2 eV (0.61 on average) were 25% off, and 100% had the right sign. So rev-vdW-DF2 missed our pass mark (0.2 eV and 25%, with differences under 50% off and 85% right in sign). Trends between faces are barely tested. No measured case had a halogen, a precursor or a large ligand, or was on Mo or a compound.", "In all 26 whole reactions that were checked against tabulated enthalpies (of metal halides, carbonyls and RuO₄), all four methods put the way from the gaseous precursor to the film too far uphill, by a mean 1.6 to 1.9 eV a molecule (47% to 57% of the mean size). Their spread doesn't show this error, and how it's shared among the steps is unknown.", "A random 75 early fragments were searched again, about three times as hard and from another seed. In rev-vdW-DF2 that found a state over 0.1 eV lower (3% of a mean formation energy) in 6 of them, by at most 0.8 eV. The larger ones among them had had about 50 to 65 starts on PET-MAD, where later ones have 112."], "first_starts_that_became_something_else_on_PET-MAD": {"Al(CH3CCHC(CH3)O)(CH3CH(CH2)CH3)* + O*": 1, "Al(acac)* + CH3CH(CH2)CH3*": 1}, "formation_energy_eV": {"reaction": "Al(solid) + 9 CH4(g) + 2 H2O(g) → Al(CH3CH(CH2)CH3)(acac)* + 12 H2(g)", "rev-vdW-DF2": 4.58, "r²SCAN+rVV10": 5.37, "optB88-vdW": 4.06, "RPBE": 7.92, "range": "3.86 eV, 70% of their mean size (1.31 eV without RPBE)", "signs": "agree"}, "in_rev-vdW-DF2": {"bonded": "Al to 2 Al and 1 Cu; O to 1 Al (×2); C to 1 Al", "bonds_to_the_slab_Å": {"Al1–Cu(s)": [2.41], "Al1–Al(s)": [2.96, 2.96], "O20–Al(s)": [1.93], "C23–Al(s)": [2.11], "O28–Al(s)": [1.92]}, "own_bonds_Å": {"Al1–C2": 1.97, "C2–C5": 1.54, "C5–C7": 1.53, "C5–C11": 1.53, "C15–C19": 1.49, "Al1–O20": 1.86, "C19–O20": 1.41, "C19–C21": 1.35, "C21–C23": 1.49, "C23–C24": 1.52, "Al1–O28": 1.84, "C23–O28": 1.48}, "bader_charge_e": -1.01, "bader_charges_e": {"Al1": 2.23, "C2": -0.68, "C5": 0.08, "C7": 0.03, "C11": 0.02, "C15": 0.04, "C19": 0.4, "O20": -1.46, "C21": -0.06, "C23": -0.11, "C24": 0.03, "O28": -1.44}, "work_function_eV": {"clean": 4.58, "with_it": 4.17}, "d_band_centre_of_the_bonded_atoms_when_clean_eV": -3.3, "largest_move_of_a_slab_atom_Å": 0.42, "poses_and_their_eV_above_it_on_the_structures_mesh": [["Al to 2 Al and 1 Cu; O to 1 Al (×2); C to 1 Al", 0.0], ["Al to 2 Al and 1 Cu; C to 1 Al; O to 1 Al (×2)", 0.09], ["Al to 2 Al and 1 Cu; O to 1 Al (×2); C to 1 Al", 0.16], ["Al to 2 Al and 1 Cu; C to 1 Al; O to 1 Al (×2)", 0.18]], "structure_Å": "Al1 0.00 0.00 1.87; C2 0.73 -0.72 3.55; H3 0.05 -0.45 4.37; H4 1.67 -0.18 3.75; C5 0.99 -2.24 3.57; H6 1.59 -2.51 2.67; C7 1.82 -2.65 4.79; H8 2.78 -2.12 4.82; H9 1.28 -2.42 5.72; H10 2.04 -3.73 4.78; C11 -0.31 -3.04 3.51; H12 -0.90 -2.81 2.61; H13 -0.95 -2.80 4.39; H14 -0.12 -4.12 3.51; C15 -1.24 3.62 3.24; H16 -2.18 3.97 3.68; H17 -0.48 3.53 4.04; H18 -0.87 4.39 2.54; C19 -1.42 2.32 2.54; O20 -0.24 1.85 1.93; C21 -2.56 1.61 2.48; H22 -3.42 2.06 2.99; C23 -2.91 0.34 1.79; C24 -3.80 -0.54 2.65; H25 -4.09 -1.46 2.12; H26 -4.73 -0.01 2.92; H27 -3.29 -0.83 3.59; O28 -1.72 -0.45 1.39; Al(s) -1.52 -1.26 -0.33; Cu(s) 0.85 -0.02 -0.38; Al(s) 0.43 2.42 0.22; Al(s) -3.82 0.95 -0.01"}, "run_times": ["a search for a fragment's poses with the learned potential PET-MAD (124 atoms): 1,496 s on 16 vCPUs (AMD EPYC).", "relaxations with a learned potential, and not DFT (124 atoms): 35 s on one shared H100.", "rev-vdW-DF2 relaxation of a slab, 5 runs (96 to 124 atoms): 142 to 1,093 s each on 16 vCPUs (Intel Xeon).", "rev-vdW-DF2 single point on a slab, with a search for lower electronic states, 3 runs (96 to 124 atoms): 40 to 200 s each on 16 vCPUs (Intel Xeon).", "r²SCAN+rVV10 single point on a slab, with a search for lower electronic states, 2 runs (96 to 124 atoms): 136 to 176 s each on 16 vCPUs (AMD EPYC, Intel Xeon).", "optB88-vdW single point on a slab, with a search for lower electronic states, 2 runs (96 to 124 atoms): 31 to 74 s each on 16 vCPUs (AMD EPYC).", "RPBE single point on a slab, with a search for lower electronic states, 2 runs (96 to 124 atoms): 27 to 33 s each on 16 vCPUs (AMD EPYC).", "rev-vdW-DF2 force constants of an adsorbate by finite differences in the DFT code, 5 runs (124 atoms): 715 to 2,726 s each on 16 vCPUs (AMD EPYC, Intel Xeon)."]}